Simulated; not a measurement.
{"formula": "Cu3Ga3Te4Se2", "space_group": "C2", "property": "vacancy", "of": {"defect": "Ga vacancy", "site": ["Ga", "4c", 0.1246, 0.9961, 0.865], "ends_as": "Cu on Ga's site, 4.2 Å from a vacancy of Cu", "charge": 0}, "method": {"name": "r²SCAN+rVV10 supercell, relaxed in a fixed cell", "program": "dft", "known_error": "In 25 pure metals the vacancy's energy was 0.3 eV from the measured one on average and up to 1.1 eV off, and five vacancies other than O's in compounds with a gap were 0.2 to 1.1 eV too low; no alloy or metallic compound was checked, and of magnetic compounds only two oxides, whose O vacancies were 0.3 and 0.9 eV too high."}, "notes": ["It is in a supercell of 96 atoms that repeats every 11.7 Å.", "In the compound the chemical potential of Ga is at most its element's, and wherever it is lower, the vacancy costs less by as much.", "This functional tends to spread holes that may really be localised, with a distortion and a deep level, and no starting structure was made to localise a single one.", "Only the neutral defect was calculated, though in a crystal with a gap a charged one may cost less.", "An element's sites are numbered in the order in which the structure lists them.", "The values leave out spin–orbit coupling.", "The remaining notes are on the crystal's structure and ground state.", "r²SCAN+rVV10 puts Cu's and Ag's filled d levels too high, so such a compound's gap is typically 0.6 to 1.1 eV too narrow, and can close.", "With spin–orbit coupling a gap in r²SCAN+rVV10 is usually too narrow, so it needn't be nearer the real one than the gap without."], "caution": "Some of these results are doubtful; see the notes after them.", "structure": {"cell": {"a": 35.382, "b": 5.875, "c": 5.86, "beta": 99.27}, "sites": [["Cu", "4c", 0.0363, 0, 0.2854], ["Cu", "4c", 0.1253, 0.5145, 0.3844], ["Cu", "4c", 0.2057, 0.5201, 0.9399], ["Ga", "4c", 0.0385, 0.498, 0.7887], ["Ga", "4c", 0.1246, 0.9961, 0.865], ["Ga", "4c", 0.2066, 0.9907, 0.4686], ["Te", "4c", 0.0812, 0.2501, 0.5629], ["Te", "4c", 0.0811, 0.7529, 0.0913], ["Te", "4c", 0.1663, 0.2633, 0.1652], ["Te", "4c", 0.2499, 0.2538, 0.7637], ["Se", "2a", 0, 0.2501, 0], ["Se", "2b", 0, 0.7478, 0.5], ["Se", "4c", 0.1649, 0.7494, 0.6637]], "relaxed_in": "r²SCAN+rVV10", "starting_structure": "a calculated one from the Materials Project"}, "values": {"formation_energy_with_its_atom_put_in_its_element_eV": 1.37, "the_same_with_no_atom_moved_eV": 2.46, "element_as": "α-Ga (space group Cmce)", "change_of_net_moment_muB": 1.0}, "ground_state": {"method": "r²SCAN+rVV10", "program": "dft", "energy_above_hull_meV_per_atom": 17, "magnetic_order": "none"}, "notes_on_the_results": {"notes": ["Of the sites that DFT relaxed, the cheapest is Ga2.", "Relaxing moves the nearest atoms: 1 Se by 0.01 Å inwards; 3 Te by 0.09 Å inwards on average. One Cu atom moves into the empty site and leaves its own, so the defect is an antisite, 4.2 Å from a vacancy of Cu. The distances that shorten by 0.4 Å or more, to under 3.6 Å, are 1 Cu–Te from 4.95 to 2.55 Å, 1 Cu–Te from 6.52 to 2.56 Å and 1 Cu–Se from 4.95 to 2.40 Å.", "The crystal's gap in r²SCAN+rVV10 is 0.65 eV, and the vacancy leaves 3.0 holes in the valence band or near it. Electrons or holes crowd the band of so small a cell, and an estimate of that, 0.19 eV, has been taken off the energy. Even so, the vacancy's energy can lie 0.5 eV from a lone one's.", "A learned potential (PET-OMat) gave DFT its first guesses, and found no other low minimum by pushing the atoms around this vacancy. 24 further starting structures for DFT had a new bond between two of the vacancy's anions, or one anion moved into the empty site. Those gave no clearly lower form. The potential also relaxed nearby atoms of other elements into the empty site. Only its lowest result was a further starting structure for DFT, with one Cu moved in from 4.2 Å away. That led to the lowest form. No run began with a new bond between the anions around the site that the Cu left, which might lower the form with the moved Cu. A form with the site still empty could persist behind a barrier, which wasn't calculated. Such a starting structure might lower another site too. Such a search can miss a still lower form. Also relaxed: Ga3, 0.49 eV higher (its largest move is Te's 0.29 Å); Ga2 from its first guess, 0.53 eV higher (its largest move is Te's 0.29 Å); Ga1, 0.55 eV higher (its largest move is Te's 0.33 Å). Part of that comparison is only on the relaxation's coarser k-points.", "The remaining notes are on the crystal's structure and ground state.", "The ground state's band edges weren't searched for again with spin–orbit coupling, so its gap with that may be too wide."]}, "run_times": {"this_property": ["The learned potential PET-OMat, relaxations of a supercell with a vacancy (95 atoms, 3 defect positions): 2.3 min on 16 vCPUs (AMD EPYC).", "r²SCAN+rVV10 relaxation in a fixed cell, 37 runs (95 atoms, 6 k-points): from 1.9 min (8 steps) to 6.5 min (16 steps) on 16 vCPUs (AMD EPYC), summing to 2.4 h.", "r²SCAN+rVV10 single point, 60 runs (95 atoms): from 70 s (6 k-points) to 6.1 min (18 k-points, spin-polarised) on 16 vCPUs, summing to 3.3 h.", "r²SCAN+rVV10 single point, 2 runs (24 atoms): 73 s (24 k-points) and 3.8 min (72 k-points) on 4 vCPUs (Intel Xeon).", "r²SCAN+rVV10 single point, 6 runs (95 atoms, spin-polarised): from 3.3 min (6 k-points) to 15 min (18 k-points) on 16 vCPUs (Intel Xeon), summing to 43 min.", "r²SCAN+rVV10 relaxation in a fixed cell, 3 runs (6 k-points, 4 steps): from 2.5 min (96 atoms) to 13 min (95 atoms, spin-polarised) on 16 vCPUs (Intel Xeon), summing to 23 min.", "Together these used 109 vCPU-hours.", "Its runs, timed or not, include those on the perfect crystal, but not any shared ones behind its element's energy.", "Besides those, the learned potential PET-OMat, relaxations with an atom of another element moved into the empty site: 13 min on 16 vCPUs (Intel Xeon), for 64 vacancies at once."]}}